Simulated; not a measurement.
{"formula": "TeSe2", "space_group": "R-3m", "property": "refractive index and optical absorption", "method": {"name": "r²SCAN+rVV10 by independent particles, moved to HSE06's gap, without excitons, local fields, phonons or spin–orbit coupling", "program": "dft", "known_error": "In our test on PbTe, whose gap spin–orbit coupling nearly closes, this method falsely made it a solar cell of 28% efficiency."}, "notes": ["Local fields would lower the index and the absorption most for light polarised perpendicular to its layers. In our tests on four layered semiconductors, that index less the one within the layers was 0.2 to 0.6 too high, so a large birefringence may be half the real one, and a small one many times too small or of the wrong sign. If p, d or f levels of Te form a band edge, spin–orbit coupling mixes them, which can brighten a weak or forbidden transition, though not one that parity forbids, and can shrink the spread between polarisations.", "Coordinates of k are in the reciprocal axes of the conventional cell.", "The remaining notes are on the crystal's structure and ground state.", "The ground state's two gaps alone don't show whether spin–orbit coupling has inverted the bands.", "With spin–orbit coupling a gap in r²SCAN+rVV10 is usually too narrow, unless the bands are inverted, so it needn't be nearer the real one than the gap without."], "caution": "Some of these results are doubtful; see the notes after them.", "structure": {"cell": {"a": 3.937, "c": 18.792}, "sites": [["Te", "3a", 0, 0, 0], ["Se", "6c", 0, 0, 0.2448]], "relaxed_in": "r²SCAN+rVV10", "starting_structure": "a calculated one from the Open Quantum Materials Database"}, "values": {"refractive_index_at_long_wavelengths": 4.66, "electronic_permittivity": 21.7, "refractive_index_at_589_nm": 5.53, "refractive_index_at_589_nm_by_polarisation": {"across c": 5.71, "along c": 5.37}, "birefringence_at_long_wavelengths": 0.473, "birefringence_at_589_nm": 0.335, "abbe_number": null, "onset_of_direct_absorption_at_1_per_μm_eV": 0.85, "onset_above_band_gap_eV": 0.44, "onset_of_direct_absorption_at_10_per_μm_eV": 1.25, "direct_absorption_at_589_nm_per_μm": 45, "efficiency_of_an_ideal_solar_cell_0.5_μm_thick_by_direct_absorption_percent": 8.5}, "ground_state": {"method": "r²SCAN+rVV10", "program": "dft", "energy_above_hull_meV_per_atom": 19, "magnetic_order": "none"}, "notes_on_the_results": {"notes": ["Spin–orbit coupling takes much of HSE06's least direct gap, so this spectrum, which lacks it, may be far from the real one.", "Every transition is moved up by 0.19 eV, which makes the least direct gap 0.43 eV, as in HSE06. That is also its band gap, to within 0.02 eV.", "The transition across r²SCAN+rVV10's least direct gap, at the zone-boundary point k = (0, 0, 1.5), is weak: its Kane energy 2|p|²/m is 0.93 eV, as a mean over polarisations (0.00 across c and 2.8 along c). The first transition at that point whose mean Kane energy is 1 eV or more lies 1.02 eV higher.", "Direct absorption that is under 1 per μm, but can still matter in a thick piece, begins at the least direct gap of 0.43 eV.", "Some polarisation reaches 1 per μm at 0.46 eV, and at 0.94 eV all of them do, a spread of 0.48 eV. By axis, it is first reached at 0.94 eV across c and 0.46 eV along c.", "Up to 7 eV, the mean ε₂, smoothed by 0.1 eV, has peaks of 38 at 2.7 eV, 34 at 3.4 eV and 4.0 at 6.4 eV.", "Light of 589 nm lies above the direct gap, so the index there is the real part of a complex one, which we haven't tested and which can change fast with the wavelength. The mean index rises by 0.3853 from 656 to 486 nm, for an Abbe number of 11.7, which doesn't count, since the crystal absorbs at or near those wavelengths.", "Sunlight (AM1.5G) offers 66.9 mA/cm² above the band gap of 0.41 eV, of which a film 500 nm thick on a mirror, with no reflection at its front, absorbs 58.1. With only the radiative loss of a perfect absorber with that gap, a film's efficiency would be 8.5%.", "Spin–orbit coupling, which is left out, narrows the least direct gap by 0.18 eV, and may move the onsets by as much. A solar cell's efficiency could be far from this one.", "Spin–orbit coupling may invert these bands, which would make this spectrum's edge false.", "The onsets share the error of HSE06's gap. In our tests on 27 semiconductors to which it gave under 1 eV, HSE06 missed the measured gap by 0.2 eV on average.", "The remaining notes are on the crystal's structure and ground state.", "The crystal's relaxation began in space group C2/m with 3 atoms in the primitive cell, and ended within 0.03 Å of the higher symmetry of space group R-3m.", "The crystal lies 19 meV per atom above another structure of this formula, one from the Materials Project in space group C2, whose strongest bonds, judged by their lengths, form chains.", "In r²SCAN+rVV10, a gap as narrow as this crystal's is often half the real one, or less."]}, "run_times": {"this_property": ["HSE06 single point with band energies, 2 runs (3 atoms, 196 k-points, bands at 3 k-points): 11 s each on 16 vCPUs (AMD EPYC).", "r²SCAN+rVV10 single point with independent-particle optics (3 atoms, 392 k-points, 40 bands, k·p interpolation between the k-points): 19 s on 4 vCPUs (AMD EPYC).", "r²SCAN+rVV10 single point with independent-particle optics (3 atoms, 392 k-points, 1 k-point for the optics, 5 empty bands): 9 s on 4 vCPUs (AMD EPYC).", "Together these used 7.7 vCPU-minutes."]}}